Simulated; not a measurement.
{"formula": "SnSe", "space_group": "Pnma", "property": "Bader charges", "method": {"name": "r²SCAN+rVV10, with Bader's analysis of the density", "program": "our DFT code", "known_error": "In our tests on over 100 crystals, our DFT code's and VASP's mean charges of an element differed by 0.01 e in the median, and by about 0.3 e at most, in perchlorates, where our DFT code's match a calculation with all the electrons."}, "notes": ["A Bader charge is not an oxidation state: in a salt it's usually smaller, and in an alloy it also counts how the atoms share the space.", "Our own script averages the atoms' charges, and gives any maximum of the density on a bond between two like atoms of a non-metal or metalloid to those atoms.", "The values leave out spin–orbit coupling."], "caution": "The crystal's structure or ground state is in some doubt; see the notes after the results.", "values": {"mean_charges_e": {"Sn": 0.87, "Se": -0.87}, "mean_basin_volumes_Å3": {"Sn": 24.2, "Se": 30.1}}, "structure": {"cell": {"a": 11.528, "b": 4.121, "c": 4.576}, "sites": [["Sn", "4c", 0.1179, 0.25, 0.1161], ["Se", "4c", 0.3536, 0.25, 0.0145]], "relaxed_in": "r²SCAN+rVV10", "starting_structure": "a calculated one from the Materials Project"}, "ground_state": {"method": "r²SCAN+rVV10", "program": "our DFT code", "energy_above_hull_meV_per_atom": 0, "magnetic_order": "none"}, "notes_on_the_results": {"notes": ["The remaining notes are on the crystal's structure and ground state.", "At its size, the gap in r²SCAN+rVV10 is typically 20 to 40% too narrow, by our tests, and can be under half the real one."]}, "run_times": {"this_property": ["Our DFT code, r²SCAN+rVV10 single point with Bader charges (8 atoms, 192 k-points): 22 s on 4 vCPUs (AMD EPYC)."]}}